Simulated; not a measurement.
{"formula": "BeTe", "space_group": "F-43m", "property": "Raman spectrum", "method": {"name": "harmonic modes at Γ, from force constants, Born charges and Raman tensors by perturbation theory in r²SCAN, with Placzek's formula for a powder's areas at 532 nm and 300 K, off resonance", "program": "The DFT code, with our own scripts for the modes, their symmetries and their areas", "known_error": "In our tests on 40 insulators, half of 110 measured Raman lines were met within 1.4%, and nine in ten within 7%; the line of largest area was the one that is measured strongest in 8 of 10 crystals (whose spectra we took from memory), and no efficiency was set against a measured one."}, "notes": ["Stability away from Γ wasn't calculated.", "The values leave out spin–orbit coupling.", "The remaining notes are on the crystal's structure and ground state.", "The gap in r²SCAN is typically 20 to 30% too narrow, by our tests.", "With spin–orbit coupling a gap in r²SCAN is usually too narrow, so it needn't be nearer the real one than the gap without."], "structure": {"cell": {"a": 5.658}, "sites": [["Be", "4a", 0, 0, 0], ["Te", "4c", 0.25, 0.25, 0.25]], "relaxed_in": "r²SCAN", "starting_structure": "a calculated one from the Materials Project"}, "values": {"lines_allowed_by_symmetry": 1, "strongest_line_cm-1": 456, "strongest_line_percent_of_area": 100, "strongest_line_efficiency_1e-9_per_cm_per_sr": 730, "total_efficiency_1e-9_per_cm_per_sr": 730, "lines": [{"frequency_cm-1": 456, "symmetry": "T2", "area_percent_of_strongest": 100, "kinetic_energy_and_motion": "Be 93%"}], "optical_modes_by_where_symmetry_allows_them": {"Raman and infrared": "T2"}, "mean_electronic_permittivity": 6.88}, "measured": ["The measured highest Raman-active phonon that isn't an LO mode is about 461 cm⁻¹, by Raman scattering, on a film (quoted by Shoker et al., Scientific Reports, 2022).", "A measured frequency includes anharmonicity, which a harmonic one leaves out, and a mode that the measurement doesn't see can lie higher.", "Measured: electronic permittivity 6.9.", "Measured: electronic permittivity 7 (zinc blende, 298 K, infrared reflection)."], "ground_state": {"method": "r²SCAN", "program": "dft", "energy_above_hull_meV_per_atom": 0, "magnetic_order": "none"}, "notes_on_the_results": {"notes": ["Polar modes are given at their transverse frequencies, with only the Raman area that is scattered near those. Their longitudinal and oblique waves scatter at other frequencies, up to 497 cm⁻¹, and are left out of the lines, the total and the shares."]}, "run_times": {"this_property": ["r²SCAN DFPT Γ-point phonons, permittivity and Born charges with their ground state (2 atoms, 6×6×6 k-mesh, 6×6×6 k-mesh for the field's response in a reduced basis): 18 s on 4 vCPUs (Intel Xeon).", "r²SCAN DFPT Raman tensors and χ⁽²⁾ with their ground state (2 atoms, 4×4×4 k-mesh, 8×8×8 k-mesh for the field's response in a reduced basis): 87 s on 16 vCPUs (AMD EPYC).", "Together these used 24 vCPU-minutes."]}}